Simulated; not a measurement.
{"formula": "Gd2(C2O4)(HPO3)2·4H2O", "space_group": "P-1", "property": "a calculation that gave no result", "of": {"calculation": "magnetocrystalline anisotropy", "settings": {"functional": "r2SCAN", "self-consistent": true}}, "method": {"name": "magnetocrystalline anisotropy, for the crystal as relaxed in r²SCAN", "program": "dft"}, "notes": ["The remaining notes are on the crystal's structure and ground state.", "The gap in r²SCAN is typically 20 to 30% too narrow, by our tests.", "r²SCAN can choose the wrong magnetic order, or give one to a crystal that really has none."], "caution": "The crystal's structure or ground state is in some doubt; see the notes after the results.", "structure": {"cell": {"a": 6.531, "b": 6.924, "c": 7.572, "alpha": 110.36, "beta": 94.65, "gamma": 90.61}, "sites": [["Gd", "2i", 0.1273, 0.223, 0.4349], ["H", "2i", 0.1699, 0.5172, 0.8251], ["H", "2i", 0.281, 0.3264, 0.86], ["H", "2i", 0.3887, 0.7119, 0.2992], ["H", "2i", 0.5519, 0.1563, 0.9348], ["H", "2i", 0.5378, 0.7628, 0.8717], ["C", "2i", 0.0664, 0.9096, 0.0011], ["P", "2i", 0.3306, 0.7474, 0.4808], ["O", "2i", 0.0605, 0.7582, 0.8492], ["O", "2i", 0.1702, 0.9276, 0.1524], ["O", "2i", 0.1805, 0.5709, 0.4701], ["O", "2i", 0.2011, 0.9412, 0.5379], ["O", "2i", 0.2025, 0.3724, 0.7666], ["O", "2i", 0.4308, 0.2163, 0.9951], ["O", "2i", 0.4745, 0.2329, 0.3899]], "relaxed_in": "r²SCAN", "starting_structure": "a measured one from the Crystallography Open Database"}, "ground_state": {"method": "r²SCAN", "program": "dft", "energy_above_hull_meV_per_atom": 110, "magnetic_order": "antiferromagnetic", "kind_of_order_is_decided_in_this_method": false}, "notes_on_the_results": {"notes": ["The anisotropy is not settled, since with spin–orbit coupling the moments end in another state. Second variation gives K = 0.060 MJ/m³, which isn't given as a value. Spin–orbit coupling is added to the collinear state by second variation. In r²SCAN the spin moments within atomic spheres are Gd ±6.88 μB. Without spin–orbit coupling, and on a rough k-mesh, the gap is about 4.3 eV. The finest k-mesh has 288 points, with 176 empty bands and a smearing of 0.05 eV.", "The remaining notes are on the crystal's structure and ground state.", "The magnetic order is undecided, since the lowest states are too close to rank with confidence."]}, "run_times": {"this_calculation": ["r²SCAN single point with force-theorem magnetic anisotropy, 2 runs (30 atoms, 36 k-points, spin-polarised): 1.7 min and 5.9 min (288-point k-mesh for the non-self-consistent bands) on 16 vCPUs (AMD EPYC).", "pymatgen, Ewald sums of magnetic dipoles: 1 s on 4 vCPUs (Intel Xeon).", "r²SCAN+SOC single point, 5 runs (30 atoms, 288 k-points): 77 min to 2.2 h each on 16 vCPUs (AMD EPYC), summing to 8.8 h.", "Together these used 143 vCPU-hours."]}}